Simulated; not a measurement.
{"formula": "Cs3Sc2CrTe6", "space_group": "C2/m", "property": "refractive index and optical absorption", "method": {"name": "r²SCAN+rVV10 by independent particles, moved to HSE06's gap, without excitons, local fields, phonons or spin–orbit coupling", "program": "dft", "known_error": "We have no test on magnets, and in our tests on 54 other crystals with direct gaps over 1.2 eV, it missed the refractive index measured below the gap by 3% on average."}, "notes": ["In a magnet one shift for all transitions is crude, and those within an ion's own shell, which colour many such crystals, are missing. If p, d or f levels of Te form a band edge, spin–orbit coupling mixes them, which can brighten a weak or forbidden transition, though not one that parity forbids, and can shrink the spread between polarisations.", "HSE06 can open a false gap in a magnetic chalcogenide, pnictide or intermetallic compound of V, Cr, Fe, Co or Ni that is really a metal, or make a real gap far too wide: in one of our tests three times the measured one.", "The onsets share the error of HSE06's gap. In our tests on 44 magnetic insulators of 3d metals, HSE06 missed the measured gap, mostly an edge of absorption, by 0.7 eV on average, and was usually too wide.", "The remaining notes are on the crystal's structure and ground state.", "Without a U, the gap in r²SCAN+rVV10 of a compound with moments on an open d shell can be several times too narrow.", "With spin–orbit coupling a gap in r²SCAN+rVV10 is usually too narrow, so it needn't be nearer the real one than the gap without.", "r²SCAN+rVV10 can choose the wrong magnetic order, or give one to a crystal that really has none."], "caution": "Some of these results are doubtful; see the notes after them.", "values": {"refractive_index_at_long_wavelengths": 2.79, "electronic_permittivity": 7.79, "refractive_index_at_589_nm": 3.26, "refractive_index_at_589_nm_by_polarisation": {"perpendicular to the ab plane": 2.98, "along a": 3.36, "along b": 3.4}, "birefringence_at_long_wavelengths": 0.27, "birefringence_at_589_nm": 0.421, "abbe_number": null, "onset_of_direct_absorption_at_1_per_μm_eV": 1.35, "onset_above_band_gap_eV": 0.21, "onset_of_direct_absorption_at_10_per_μm_eV": 2.18, "direct_absorption_at_589_nm_per_μm": 7.8, "efficiency_of_an_ideal_solar_cell_0.5_μm_thick_by_direct_absorption_percent": 26.9}, "structure": {"cell": {"a": 7.384, "b": 12.795, "c": 9.081, "beta": 105.75}, "sites": [["Cs", "2a", 0, 0, 0], ["Cs", "4g", 0, 0.3273, 0], ["Sc", "4h", 0, 0.1661, 0.5], ["Cr", "2d", 0, 0.5, 0.5], ["Te", "4i", 0.2399, 0, 0.6793], ["Te", "8j", 0.2187, 0.34, 0.6764]], "relaxed_in": "r²SCAN+rVV10", "starting_structure": "a calculated one from the Alexandria database"}, "ground_state": {"method": "r²SCAN+rVV10", "program": "dft", "energy_above_hull_meV_per_atom": 21, "magnetic_order": "ferromagnetic", "kind_of_order_is_decided_in_this_method": false}, "notes_on_the_results": {"notes": ["Every transition is moved up by 0.36 eV, which makes the least direct gap 1.29 eV, as in HSE06. The band gap in HSE06 is 1.14 eV, and without phonons nothing is absorbed between the two.", "The transition across r²SCAN+rVV10's least direct gap, at Γ, is weak: its Kane energy 2|p|²/m is 0.75 eV, as a mean over polarisations. That is summed over the 2 transitions within about 0.03 eV of the lowest. The first transition at that point whose mean Kane energy is 1 eV or more lies 0.85 eV higher.", "Some polarisation reaches 1 per μm at 1.31 eV, and at 1.65 eV all of them do, a spread of 0.33 eV. The first polarisation lies at 15° from a and the last perpendicular to the ab plane, 76° apart.", "Up to 8 eV, the mean ε₂, smoothed by 0.1 eV, has peaks of 7.0 at 2.6 eV, 8.8 at 3.9 eV and 6.6 at 6.5 eV.", "Light of 589 nm lies above the direct gap, so the index there is the real part of a complex one, which we haven't tested and which can change fast with the wavelength. The mean index rises by 0.2618 from 656 to 486 nm, for an Abbe number of 8.6, which doesn't count, since the crystal absorbs at or near those wavelengths.", "Sunlight (AM1.5G) offers 43.1 mA/cm² above the band gap of 1.14 eV, of which a film 500 nm thick on a mirror, with no reflection at its front, absorbs 34.8 by direct transitions. With only the radiative loss of a perfect absorber with that gap, a film's efficiency would be 26.9%.", "Spin–orbit coupling, which is left out, narrows the band gap by an estimated 0.28 eV, and may move the onsets by as much. The absorption at 589 nm could then be much stronger.", "The remaining notes are on the crystal's structure and ground state.", "The magnetic order is undecided, since the lowest states are too close to rank with confidence.", "The gap depends on the order: in r²SCAN+rVV10 and on the same k-points, another state, with opposed spins and no net moment, has a gap that is 0.10 eV wider."]}, "run_times": {"this_property": ["HSE06 single point with band energies, 2 runs (12 atoms, 18 k-points, bands at 5 k-points, spin-polarised): 36 to 52 s each on 16 vCPUs (Intel Xeon).", "PBEsol+U single point, 6 runs (12 atoms, 8 k-points, spin-polarised): 12 to 17 s each on 4 vCPUs (Intel Xeon), summing to 89 s.", "PBEsol+U search for the lowest filling of the orbitals (12 atoms, 8 k-points, spin-polarised, light settings): 2.2 min on 4 vCPUs (Intel Xeon).", "r²SCAN+rVV10 single point with independent-particle optics (12 atoms, 100 k-points, 167 bands, k·p interpolation between the k-points, spin-polarised): 2.1 min on 16 vCPUs (Intel Xeon).", "r²SCAN+rVV10 single point with independent-particle optics (12 atoms, 100 k-points, 1 k-point for the optics, 36 empty bands, spin-polarised): 61 s on 16 vCPUs (Intel Xeon).", "Together these used 89 vCPU-minutes."]}}